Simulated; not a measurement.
{"formula": "YAg6Sn6", "space_group": "Immm", "property": "plasma frequency and Fermi velocity", "method": {"name": "r²SCAN", "program": "The DFT code and BoltzTraP2 26.3.1", "known_error": "In our tests on 28 metals, its plasma frequencies missed the measured ones by 13% in the median and were mostly too high, most of all in the magnets Fe and FeSn, at 1.7 and 2.6 times the measured."}, "notes": ["BoltzTraP2 interpolated the bands from 6141 irreducible k-points. The sums over the Fermi surface are at 300 K, without spin–orbit coupling. The plasma frequency is Drude's, unscreened. All electrons are taken to have one mean free path λ, which isn't calculated. Correlations that make electrons heavier are left out.", "The remaining notes are on the crystal's structure and ground state.", "r²SCAN puts grey tin, the reference for Sn, about 0.1 eV per atom too far below white tin, the metal (against the real difference in Mehl et al., arXiv:2010.07168). So a metal's formation energy can be about 0.1 eV too high for each Sn atom, as our fit to measured intermetallics also finds, with a wide scatter. That changes its energy above the hull only where elemental Sn is a competing phase."], "values": {"plasma_frequency_eV": 4.57, "rms_fermi_velocity_1e5_m_per_s": 7.8, "resistivity_times_mean_free_path_1e-16_ohm_m2": 19.4, "lowest_plasma_frequency_eV": 3.79, "highest_plasma_frequency_eV": 5.12, "resistivity_times_mean_free_path_along_best_axis_1e-16_ohm_m2": 15.6, "resistivity_times_mean_free_path_along_worst_axis_1e-16_ohm_m2": 28.5}, "structure": {"cell": {"a": 5.927, "b": 9.487, "c": 10.199}, "sites": [["Y", "2a", 0, 0, 0], ["Ag", "4h", 0, 0.2365, 0.5], ["Ag", "8k", 0.25, 0.25, 0.25], ["Sn", "4g", 0, 0.3456, 0], ["Sn", "4i", 0, 0, 0.3216], ["Sn", "4j", 0.5, 0, 0.154]], "relaxed_in": "r²SCAN", "starting_structure": "a calculated one from the Alexandria database"}, "ground_state": {"method": "r²SCAN", "program": "dft", "energy_above_hull_meV_per_atom": 104, "magnetic_order": "none"}, "notes_on_the_results": {"notes": ["The plasma frequency is 5.12 eV along a, 4.68 along c and 3.79 along b, with a root mean square of 4.57. On their own k-mesh, these sums have 0.29 states per eV and atom at the Fermi level.", "The resistivity times λ is 15.6 × 10⁻¹⁶ Ω m² along a, 18.0 along c and 28.5 along b, with a harmonic mean of 19.4."]}, "run_times": {"this_property": ["r²SCAN single point with band energies, 18 runs (13 atoms, 192 k-points): from 15 s (bands at 136 k-points) to 93 s (bands at 1,023 k-points) on 16 vCPUs (Intel Xeon), summing to 17 min.", "BoltzTraP2, band interpolation and Boltzmann transport, 5 runs (13 atoms, 6 bands): from 6 s (54 irreducible k-points) to 28 s (2,207 irreducible k-points) on 4 vCPUs (Intel Xeon), summing to 65 s.", "BoltzTraP2, band interpolation and Boltzmann transport (13 atoms, 6 bands, 6,141 irreducible k-points): 2.3 min on 32 vCPUs (AMD EPYC).", "Together these used 5.7 vCPU-hours."]}}